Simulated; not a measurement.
{"formula": "Bi7Nb3O18", "space_group": "P1", "property": "point defect", "of": {"defect": "Nb vacancy", "site": ["Nb", "1a", 0.4283, 0.9552, 0.409]}, "method": {"name": "r²SCAN supercell at one k-point, searched from several starting structures in PBEsol, relaxed in VASP, given its energies by single points in our DFT code, corrected for its size, and set against HSE06's band edges", "program": "VASP 6.6.1 for the supercells' structures, with our DFT code for their energies, our DFT code for the band edges and the permittivity, and pydefect 0.10.1 for the correction", "known_error": "This sort of defect wasn't checked systematically, but donors' levels deeper than 0.1 eV were 0.4 eV from measured ones on average, and anion vacancies' 0.6 eV; formation energies were 0.5 eV off for Schottky and Frenkel pairs, nearly all in halides, and a like calculation of neutral oxygen vacancies was 0.8 eV off. All those tests but the oxygen vacancies' had VASP's energies for the supercells, and not our DFT code's. The cells weren't relaxed again in our DFT code, which would usually change the energies only slightly. A capture's relaxation and emission peak are more sensitive to that."}, "notes": ["Each charge's spin was chosen at a k-point that splits degenerate levels, and in PBEsol unless another came close there, so a higher one may be the true one. Only the nearest neighbours are listed, so longer bonds may be left out. In such a compound of Bi and Nb, HSE06's gap may be too wide as well as too narrow, and the levels' depths err with it. The edges' error also passes into the formation energies of charged states, and of those with a shallow or localised carrier."], "caution": "Some of these results are doubtful; see the notes after them.", "values": {"host_band_gap_eV": 3.25, "stable_charges": [-1, -5], "further_charges_may_be_stable": true, "transition_levels": [{"charges": "-1/-5", "above_valence_band_eV": 1.19, "below_conduction_band_eV": 2.07}], "formation_energy_with_fermi_level_at_valence_band_top_eV": {"-1": 6.26, "-2": 7.69, "-3": 9.0, "-4": 10.23, "-5": 11.01}, "formation_energy_with_fermi_level_in_mid_gap_eV": 2.87, "growth_for_these_energies": {"favours_the_defect": "most", "chemical_potentials_from_elements_at_0_K_eV": {"Nb": -7.87}, "in_equilibrium_with": ["O₂ gas at 1000 K and 1 bar", "solid Bi₃NbO₇ (structure by analogy)", "solid Bi₄Nb₂O₁₁ (structure by analogy)"]}, "opposite_growth": {"chemical_potentials_from_elements_at_0_K_eV": {"Nb": -5.24}, "in_equilibrium_with": ["elemental Bi", "solid Bi₃NbO₇ (structure by analogy)", "solid Bi₄Nb₂O₁₁ (structure by analogy)"], "adds_to_formation_energy_eV": 2.63}, "unpaired_electrons": {"-1": 2, "-5": 0}, "capture_of_a_carrier": {"charge_before": -1, "captures": "electron", "zero_phonon_line_eV": 1.83, "relaxation_energy_eV": null, "mean_phonon_energy_meV": null, "huang_rhys_factor": null, "classical_barrier_to_nonradiative_capture_eV": null, "emission_peak_if_radiative_eV": null, "emission_width_at_300_K_eV": null}}, "structure": {"cell": {"a": 6.668, "b": 7.623, "c": 16.656, "alpha": 103.24, "beta": 94.14, "gamma": 89.88}, "sites": [["Bi", "1a", 0, 0, 0], ["Bi", "1a", 0.0015, 0.4763, 0.9748], ["Bi", "1a", 0.1232, 0.5371, 0.6171], ["Bi", "1a", 0.1406, 0.034, 0.585], ["Bi", "1a", 0.2925, 0.9032, 0.7952], ["Bi", "1a", 0.3558, 0.3866, 0.7932], ["Bi", "1a", 0.4653, 0.7543, 0.0148], ["Bi", "1a", 0.4717, 0.2506, 0.0156], ["Bi", "1a", 0.6207, 0.8027, 0.6151], ["Bi", "1a", 0.6341, 0.2884, 0.5858], ["Bi", "1a", 0.6558, 0.0942, 0.1995], ["Bi", "1a", 0.7116, 0.5876, 0.1878], ["Bi", "1a", 0.9094, 0.7052, 0.4107], ["Bi", "1a", 0.9807, 0.2176, 0.4032], ["Nb", "1a", 0.1827, 0.8373, 0.1869], ["Nb", "1a", 0.1871, 0.3336, 0.1899], ["Nb", "1a", 0.4289, 0.4612, 0.4153], ["Nb", "1a", 0.4283, 0.9552, 0.409], ["Nb", "1a", 0.828, 0.6408, 0.7931], ["Nb", "1a", 0.832, 0.1337, 0.7889], ["O", "1a", 0.1171, 0.5028, 0.4337], ["O", "1a", 0.1224, 0.9274, 0.4429], ["O", "1a", 0.1278, 0.5774, 0.7581], ["O", "1a", 0.1327, 0.1736, 0.7752], ["O", "1a", 0.1322, 0.5953, 0.1989], ["O", "1a", 0.1592, 0.312, 0.0578], ["O", "1a", 0.1628, 0.7367, 0.0595], ["O", "1a", 0.2405, 0.0745, 0.1568], ["O", "1a", 0.2865, 0.8257, 0.6622], ["O", "1a", 0.3016, 0.9282, 0.2965], ["O", "1a", 0.3054, 0.9779, 0.9635], ["O", "1a", 0.3088, 0.3613, 0.2959], ["O", "1a", 0.3125, 0.4678, 0.9316], ["O", "1a", 0.3326, 0.3179, 0.644], ["O", "1a", 0.3511, 0.217, 0.4355], ["O", "1a", 0.4593, 0.9723, 0.5348], ["O", "1a", 0.4656, 0.6941, 0.39], ["O", "1a", 0.4696, 0.562, 0.5333], ["O", "1a", 0.4891, 0.3628, 0.1545], ["O", "1a", 0.4911, 0.7858, 0.1557], ["O", "1a", 0.5519, 0.0939, 0.8005], ["O", "1a", 0.5569, 0.6995, 0.7945], ["O", "1a", 0.6403, 0.0342, 0.0708], ["O", "1a", 0.6926, 1.0045, 0.3986], ["O", "1a", 0.6964, 0.3936, 0.3994], ["O", "1a", 0.7347, 0.5231, 0.0625], ["O", "1a", 0.7759, 0.1363, 0.6702], ["O", "1a", 0.7879, 0.5348, 0.6638], ["O", "1a", 0.8018, 0.4079, 0.8187], ["O", "1a", 0.8816, 0.7772, 0.5374], ["O", "1a", 0.8963, 0.8797, 0.7609], ["O", "1a", 0.9068, 0.1592, 0.9102], ["O", "1a", 0.9094, 0.8968, 0.1963], ["O", "1a", 0.9101, 0.2941, 0.2004], ["O", "1a", 0.9254, 0.7499, 0.9043], ["O", "1a", 0.9693, 0.2602, 0.5312]], "relaxed_in": "r²SCAN", "starting_structure": "a guess, made by putting other elements into another crystal's structure, and relaxing or resizing it with learned potentials"}, "ground_state": {"method": "r²SCAN", "program": "our DFT code", "energy_above_hull_meV_per_atom": 1, "magnetic_order": "none"}, "notes_on_the_results": {"notes": ["Charges from +1 to −5 were calculated, in a supercell of 112 atoms whose images lie 10.1 Å apart. There, at one mean-value k-point, away from Γ, VASP relaxed 61 defect structures with PBEsol, and then, with r²SCAN, the best at each charge that the defect held. A relaxation stops, often at its first step in the second functional, once it is predicted to gain under 4 meV more in the first or 8 meV in the second, and that gain is counted. One that runs out of steps may have up to 50 meV left. The size correction (after Kumagai and Oba) uses a static permittivity of 44 to 188 by axis. Of three sites it is on the one that is lowest at a charge of −5, by 0.04 and 0.31 eV in PBEsol. Its other charges were started only there, and on another site its levels may differ. Of the six sites that Nb has, only three were calculated.", "Aligned by the mean electrostatic potential, HSE06's valence-band top lies 0.46 eV below r²SCAN's, and its conduction-band bottom 0.32 eV above r²SCAN's, whose gap is 2.47 eV with the supercell's settings. These values leave out spin–orbit coupling, which hardly changes the ground state's gap. Unless it is said below, a deep level stays put while those edges move, so its depth changes by that edge's shift.", "The formation energies and levels are from single points in our DFT code with r²SCAN, at the same k-point, on the structures that VASP relaxed: the perfect cell's and the defect's at charges of +1, 0, −1, −2, −3, −4 and −5, and also as the trapped hole distorts it. The elements' energies are our DFT code's too, as the chemical potentials are. The structures, the spins, the orbitals that decide which states count and the relaxation that follows a capture are VASP's. So are r²SCAN's own gap and band edges above, and the energy by which the perfect crystal traps a carrier, which therefore compares only roughly with the energies here.", "The level (−1/−5) takes more than one electron at once (negative U), and there the charge −2 lies 0.24 eV higher, −3 lies 0.37 eV higher and −4 lies 0.41 eV higher. It isn't clear whether one of its orbitals shifts with a band edge from r²SCAN to HSE06, which leaves its donor level (between 2.65 and 3.25 eV below the conduction-band bottom) unsettled.", "At a charge of −5, one O atom nearby moves 1.2 Å away from the site, and then has 3 Bi at 2.17 to 2.53 Å, while one other O atom moves 0.6 Å away from the site. At a charge of −1, with two unpaired electrons and 89% of the atoms' spin on two O, one O atom nearby moves 1.6 Å, and then has 1 O at 1.24 Å. At a charge of +1, one O atom nearby moves 2.4 Å, into the empty site, and then has 2 O at 1.38 to 1.43 Å, while one other O atom moves 1.2 Å.", "At a charge of −3 it or the atoms near it can rearrange, but the best such structure that was found misses being stable by 0.37 eV where it comes nearest: one O atom nearby moves 2.9 Å, into the empty site, and then has 1 O at 1.51 Å, while 2 other O atoms move 1.5 Å.", "At a charge of −1 the defect can capture an electron from the conduction-band bottom, which frees 1.83 eV. The energy that the atoms then give to phonons is uncertain, since before they move the captured carrier may lie partly in a band, so it isn't given, and nor is what follows from it. Any error in HSE06's gap passes into these energies. This capture is at the level (−1/−2), 1.43 eV above the valence-band top and 1.83 eV below the conduction-band bottom. That isn't among the levels above, since the state at a charge of −2 misses being stable by 0.24 eV where it comes nearest. In that state, with one unpaired electron and 91% of the atoms' spin on two O, one O atom nearby moves 1.1 Å, and then has 1 O at 1.34 Å, while 2 other O atoms move 0.5 to 0.8 Å. The electron is taken from its band's edge, though by this method it first traps itself in this crystal, by perhaps 0.23 eV, which would lower the zero-phonon line by as much.", "At a charge of −3 at least one starting structure didn't settle, or rearranged the whole cell, and is left out. At a charge of −3 or above, the vacancy's holes can bond the anions around it in many ways. So further starting structures brought those anions together, or moved one towards the empty site. The most promising new structures, if any, were also relaxed in r²SCAN, and count where it finds them clearly lower. A still lower one isn't ruled out. At a charge of −5 the correction for the cell's size is 0.8 eV. It takes the charge as a point, and hasn't been tested here at so high a charge, so what rests on that state is less sure than usual.", "The energy at a charge of +1 turns on whether one of its orbitals shifts with a band edge from r²SCAN to HSE06, so neither that nor its levels are settled. Whether a charge more positive than −1 is stable isn't known, since that turns on an energy that this method can't give.", "These numbers aren't settled, and are only for information. With the Fermi level at the valence-band top, the formation energy came out at 5.06 eV at a charge of +1 and 5.72 eV at 0. Counted from the valence-band top, the runs put the level (+1/−1) at 0.60 eV.", "O₂ is taken as no richer than at 1000 K and 1 bar, and all else is at 0 K. With the Fermi level less than 1.05 eV below the conduction-band bottom its energy is below zero, so it would form until it had pushed the Fermi level back.", "The remaining notes are on the crystal's structure and ground state.", "Without spin–orbit coupling, a wide gap in r²SCAN of an oxide of Bi is typically within about 10% of the measured edge of absorption."]}, "run_times": {"this_property": ["Our DFT code, r²SCAN single point (56 atoms, 12 k-points): 19 s on 16 vCPUs (AMD EPYC).", "Our DFT code, r²SCAN single point, 9 runs (1 k-point): from 2.4 min (112 atoms) to 4.3 min (111 atoms, spin-polarised, charged cell) on 4 vCPUs (Intel Xeon), summing to 30 min.", "Our DFT code, HSE06 single point with band energies (56 atoms, 12 k-points, bands at 2 k-points): 11 min on 32 vCPUs (AMD EPYC).", "Our DFT code, r²SCAN single point with band energies (56 atoms, 32 k-points, bands at 4 k-points): 67 s on 16 vCPUs (Intel Xeon).", "Our DFT code, r²SCAN single point with band energies (56 atoms, 32 k-points, bands at 12 k-points): 8.0 min on 4 vCPUs (Intel Xeon).", "Our DFT code, r²SCAN DFPT Γ-point phonons, permittivity and Born charges with their ground state (56 atoms, 24 k-points, further k-points of its own for the field's response): 92 min on 16 vCPUs (AMD EPYC).", "pydefect, finite-size charge corrections, 82 runs: 2 to 9 s each on 4 vCPUs, summing to 5.0 min.", "Its runs, timed or not, include those on the perfect crystal, and any on an element, but not those behind its hull of competing phases."]}}